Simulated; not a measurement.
{"formula": "SnMoO4", "space_group": "Cmmm", "property": "infrared spectrum", "method": {"name": "r²SCAN+U (U = 2.7 eV on Mo), from the harmonic vibrations at Γ and the Born charges, with those charges from Berry phases, and with the electronic permittivity in HSE06", "program": "dft", "known_error": "In our tests of r²SCAN on 200 measured infrared and Raman lines of 41 crystals, half of the frequencies were within 1.6% and nine in ten within 7%, soft ones worst, but no intensity was compared with a measurement; none of those tests was on a magnet or was in r²SCAN+U."}, "notes": ["By symmetry, the optical modes are 3Ag + 3Bg, seen in Raman spectra alone; and 3Au + 6Bu, seen in infrared spectra alone.", "Only a few kinds of bond are examined in naming a mode's motion, so it may also stretch others.", "The lines are at their harmonic, transverse frequencies. Stability away from Γ wasn't calculated. Intensities are areas, averaged over directions and for a mole of the formula as it's written. A relative one has the largest as 100, and is null where symmetry forbids the line. Brackets give the direction of the field that is absorbed. Only the main shares of the kinetic energy are given.", "HSE06, or a U, can also open a gap in a crystal that is really a metal, and an insulator's response then doesn't apply to it.", "The remaining notes are on the crystal's structure and ground state.", "Without a U, r²SCAN can turn an insulating oxide or halide with moments into a metal.", "r²SCAN can give a metal moments that are too large, or that the real one lacks, and can choose the wrong order."], "caution": "Some of these results are doubtful; see the notes after them.", "structure": {"cell": {"a": 6.681, "b": 6.648, "c": 3.196}, "sites": [["Sn", "2a", 0, 0, 0], ["Mo", "2c", 0.5, 0, 0.5], ["O", "4h", 0.1971, 0, 0.5], ["O", "4i", 0, 0.3108, 0]], "relaxed_in": "r²SCAN", "starting_structure": "a calculated one from the Alexandria database"}, "values": {"infrared_active_lines": 9, "strongest_line_cm-1": 453, "its_intensity_km_per_mol": 2160, "total_intensity_km_per_mol": 6515, "highest_polar_longitudinal_frequency_cm-1": 767, "lines": [{"frequency_cm-1": 129, "symmetry": "Bg", "relative_intensity": null, "raman_active": true, "kinetic_energy": "O 100%"}, {"frequency_cm-1": 162, "symmetry": "Bu (⊥ b)", "relative_intensity": 1, "raman_active": false, "kinetic_energy": "Mo 48%, Sn 43%"}, {"frequency_cm-1": 255, "symmetry": "Au (∥ b)", "relative_intensity": 26, "raman_active": false, "kinetic_energy": "O 67%, Sn 32%"}, {"frequency_cm-1": 265, "symmetry": "Bu (⊥ b)", "relative_intensity": 32, "raman_active": false, "kinetic_energy": "O 84%"}, {"frequency_cm-1": 292, "symmetry": "Bu (⊥ b)", "relative_intensity": 2, "raman_active": false, "kinetic_energy": "Mo 50%, Sn 48%"}, {"frequency_cm-1": 313, "symmetry": "Au (∥ b)", "relative_intensity": 16, "raman_active": false, "kinetic_energy": "Mo 63%, Sn 21%, O 16%"}, {"frequency_cm-1": 376, "symmetry": "Bg", "relative_intensity": null, "raman_active": true, "kinetic_energy": "O 100%"}, {"frequency_cm-1": 453, "symmetry": "Bu (⊥ b)", "relative_intensity": 100, "raman_active": false, "kinetic_energy": "O 76%, Mo 15%", "motion": "stretches Mo–O"}, {"frequency_cm-1": 457, "symmetry": "Bg", "relative_intensity": null, "raman_active": true, "kinetic_energy": "O 100%", "motion": "stretches Sn–O"}, {"frequency_cm-1": 514, "symmetry": "Au (∥ b)", "relative_intensity": 76, "raman_active": false, "kinetic_energy": "O 94%", "motion": "stretches Mo–O and Sn–O"}, {"frequency_cm-1": 521, "symmetry": "Ag", "relative_intensity": null, "raman_active": true, "kinetic_energy": "O 100%", "motion": "stretches Mo–O"}, {"frequency_cm-1": 536, "symmetry": "Bu (⊥ b)", "relative_intensity": 0, "raman_active": false, "kinetic_energy": "O 92%", "motion": "stretches Sn–O"}, {"frequency_cm-1": 584, "symmetry": "Ag", "relative_intensity": null, "raman_active": true, "kinetic_energy": "O 100%", "motion": "stretches Sn–O and Mo–O"}, {"frequency_cm-1": 604, "symmetry": "Bu (⊥ b)", "relative_intensity": 48, "raman_active": false, "kinetic_energy": "O 91%", "motion": "stretches Sn–O and Mo–O"}, {"frequency_cm-1": 774, "symmetry": "Ag", "relative_intensity": null, "raman_active": true, "kinetic_energy": "O 100%", "motion": "stretches Mo–O and Sn–O"}]}, "ground_state": {"method": "r²SCAN", "program": "dft", "energy_above_hull_meV_per_atom": 98, "magnetic_order": "ferromagnetic", "kind_of_order_is_decided_in_this_method": false}, "notes_on_the_results": {"notes": ["In r²SCAN the gap is under 0.3 eV, so the crystal was relaxed again in r²SCAN+U, with a U of 2.7 eV on Mo. These results are for that crystal, and the structure that is given is the one from which it began. The new cell is 0.6% larger, with the space group C2/m, and its gap on the k-mesh is 1.20 eV. Any axes, sites and symmetries in these results are that group's. In our tests HSE06's electronic permittivity was 5% below the measured one in MnO, and 7 to 25% below PBEsol+U's in four oxides.", "The Born charges, as means over directions and each element's atoms, are 4.70 for Sn, 5.08 for Mo and −2.45 for O. A line's dipole needn't follow from the mean Born charges, since their principal values run from 3.07 to 6.43 for Mo and from −3.90 to −1.26 for O.", "The crystal has no gap in r²SCAN, and a separate run found one of 1.05 eV in HSE06. That gap is from a start with the d or f orbitals filled another way, which ends 5 meV per atom below the usual start, with no atom moved. That gap is without spin–orbit coupling, which could narrow or close it. A run from such a start needn't keep the magnetic order.", "The remaining notes are on the crystal's structure and ground state.", "Learned potentials relaxed some other structures of this formula and put them higher, and DFT didn't calculate them, so one may still be lower.", "The magnetic order is undecided, since the lowest states are too close to rank with confidence."]}, "run_times": {"this_property": ["r²SCAN+U single point, 6 runs (6 atoms, spin-polarised): from 5 s (64 k-points, light settings) to 10 s (128 k-points) on 4 vCPUs, summing to 46 s.", "r²SCAN+U search for the lowest filling of the orbitals, 3 runs (6 atoms, spin-polarised, light settings): from 4 s (36 k-points) to 53 s (45 k-points) on 4 vCPUs (AMD EPYC), summing to 70 s.", "r²SCAN+U relaxation, 2 runs (6 atoms, spin-polarised): 15 s (128 k-points, 6 steps) and 24 s (252 k-points, 7 steps) on 4 vCPUs (AMD EPYC).", "r²SCAN+U relaxation, 2 runs (6 atoms, spin-polarised): 14 s (252 k-points, 5 steps) and 14 s (512 k-points, 2 steps) on 16 vCPUs.", "r²SCAN+U single point with band energies (6 atoms, 512 k-points, bands at 215 k-points, spin-polarised): 9 s on 16 vCPUs (AMD EPYC).", "r²SCAN+U single point with band energies (6 atoms, 512 k-points, bands at 53 k-points, spin-polarised): 18 s on 4 vCPUs (AMD EPYC).", "r²SCAN+U finite-difference Γ-point phonons with their ground state (6 atoms, 300 k-points, spin-polarised): 54 s on 16 vCPUs (AMD EPYC).", "r²SCAN+U single point with Berry-phase polarisation, 12 runs (6 atoms, 768 k-points, spin-polarised): 8 to 63 s each on 16 vCPUs, summing to 4.2 min.", "HSE06 single point (6 atoms, 128 k-points, spin-polarised): 75 s on 16 vCPUs (AMD EPYC).", "HSE06 DFPT permittivity and Born charges with their ground state (6 atoms, 128 k-points, further k-points of its own for the field's response, spin-polarised): 2.3 min on 16 vCPUs (AMD EPYC).", "Together these used 2.7 vCPU-hours."]}}